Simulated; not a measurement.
{"formula": "CuHg2GaTe4", "space_group": "I-4", "property": "orbital make-up of the electronic states", "method": {"name": "r²SCAN+rVV10, with Löwdin's projections of the states", "program": "our DFT code", "known_error": "In our tests on 61 crystals, our DFT code and VASP agreed within 0.05 eV on a centre and 1 point on a share nine times in ten, but another choice of orbitals often changes a share by 10 to 60% of itself, and typically moves a centre by 0.1 eV, or by 0.3 for an early metal's d and 0.7 for a metal's p."}, "notes": ["Our DFT code projects the states on free atoms' orbitals, made orthogonal by Löwdin's method, and our own script averages over energy, so counts and shares are approximate.", "A shell's centre is the mean energy of the middle 80% of its filled states, over all its element's atoms, and its marks are the means around their 10% and 90% points. Its count includes its share of the bonds, so a formally empty shell has one too.", "Energies are from the valence-band top, and states are counted down to −12 eV, or −17 for Hg 5d, Ga 4s, Ga 4p, Te 5s and Te 5p. A shell may have gaps between its marks, so its centre is a mean and needn't be a level. Weight in a distant band can pull a mark far out, and the centre too.", "The shares of the highest filled and the lowest empty state are means over any states that are degenerate with them. Those within 0.3 eV can differ, since a flatter band nearby can outweigh that state.", "The rest of the states lies in shells that aren't named, such as most elements' outer s, or in no orbital, as between the atoms. At the lowest empty state it is so large that the named shells are a poor description. Most metals' empty p shells aren't projected on, so their neighbours' counts and shares take in part of that weight.", "These states are calculated without spin–orbit coupling, which would split Hg 5d and Te 5p, and could mix or swap the make-up of the band edges.", "The remaining notes are on the crystal's structure and ground state.", "r²SCAN+rVV10 puts Cu's and Ag's filled d levels too high, so such a compound's gap is typically 0.6 to 1.1 eV too narrow, and can close."], "caution": "Some of these results are doubtful; see the notes after them.", "structure": {"cell": {"a": 6.289, "c": 12.348}, "sites": [["Cu", "2a", 0, 0, 0], ["Hg", "2b", 0, 0, 0.5], ["Hg", "2c", 0, 0.5, 0.25], ["Ga", "2d", 0, 0.5, 0.75], ["Te", "8g", 0.2179, 0.2454, 0.8784]], "relaxed_in": "r²SCAN+rVV10", "starting_structure": "a calculated one from the Alexandria database"}, "values": {"filled_shells": {"Cu 3d": {"electrons_per_atom": 9.8, "centre_eV": -2.28, "lower_mark_eV": -3.3, "upper_mark_eV": -1.0}, "Hg 5d": {"electrons_per_atom": 10.0, "centre_eV": -7.29, "lower_mark_eV": -7.6, "upper_mark_eV": -6.5}, "Ga 4s": {"electrons_per_atom": 1.2, "centre_eV": -7.55, "lower_mark_eV": -12.4, "upper_mark_eV": -4.1}, "Ga 4p": {"electrons_per_atom": 1.9, "centre_eV": null, "lower_mark_eV": null, "upper_mark_eV": -1.8}, "Te 5s": {"electrons_per_atom": 1.8, "centre_eV": -11.63, "lower_mark_eV": -12.4, "upper_mark_eV": -7.3}, "Te 5p": {"electrons_per_atom": 4.6, "centre_eV": -2.98, "lower_mark_eV": -6.2, "upper_mark_eV": -0.9}}, "shares_within_0.3_eV_of_the_valence_band_top_percent": {"Te 5p": 72, "Cu 3d": 20, "Hg 5d": 3, "Ga 4p": 1, "Te 5s": 1, "the rest": 4}, "shares_within_0.3_eV_of_the_conduction_band_bottom_percent": {"Te 5p": 22, "Te 5s": 22, "Ga 4s": 15, "Cu 3d": 2, "Hg 5d": 1, "the rest": 39}, "shares_of_the_highest_filled_state_percent": {"Te 5p": 75, "Cu 3d": 19, "Hg 5d": 3, "the rest": 3}, "shares_of_the_lowest_empty_state_percent": {"Te 5s": 27, "Ga 4s": 17, "Te 5p": 11, "the rest": 45}}, "ground_state": {"method": "r²SCAN+rVV10", "program": "our DFT code", "energy_above_hull_meV_per_atom": 0, "magnetic_order": "none"}, "notes_on_the_results": {"notes": ["Part of Ga 4p lies far down, among the s bands, which pull its lower mark down to −11.8 eV, and can pull its centre too, which comes out at −5.38 eV, so neither is given as a value.", "At the conduction-band bottom the band is so light that few k-points lie near it, so the shares within 0.3 eV of it may be off by 10 points."]}, "run_times": {"this_property": ["Our DFT code, r²SCAN+rVV10 single point with density of states (8 atoms, 7×7×7 k-mesh, 10×10×10 k-mesh for the density of states): 39 s on 16 vCPUs (AMD EPYC)."]}}